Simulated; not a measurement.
{"formula": "Sr7Ca2Al3O12F3", "space_group": "P1", "property": "refractive index and optical absorption", "method": {"name": "r²SCAN by independent particles, moved to HSE06's gap, without excitons, local fields, phonons or spin–orbit coupling", "program": "dft", "known_error": "In our tests on 54 crystals with direct gaps over 1.2 eV, it missed the refractive index measured below the gap by 3% on average, while Abbe numbers were about a quarter too high, and absorption near the edge was often only half the measured."}, "notes": ["The onsets share the error of HSE06's gap. In our tests on 19 crystals other than halides to which it gave over 6 eV, HSE06 missed the measured gap, mostly an edge of absorption, by 0.65 eV on average, and was usually too narrow.", "The remaining notes are on the crystal's structure and ground state.", "The gap in r²SCAN is typically 20 to 30% too narrow, by our tests."], "structure": {"cell": {"a": 6.671, "b": 7.239, "c": 17.315, "alpha": 82.13, "beta": 89.27, "gamma": 63.03}, "sites": [["Sr", "1a", 0, 0, 0], ["Sr", "1a", 0.0033, 1.0014, 0.4964], ["Sr", "1a", 0.1072, 0.442, 0.0276], ["Sr", "1a", 0.221, 0.8863, 0.8055], ["Sr", "1a", 0.337, 0.3307, 0.3297], ["Sr", "1a", 0.3342, 0.3339, 0.8315], ["Sr", "1a", 0.4459, 0.7768, 0.358], ["Sr", "1a", 0.444, 0.4407, 0.5262], ["Sr", "1a", 0.5578, 0.2179, 0.1382], ["Sr", "1a", 0.6667, 0.6641, 0.1654], ["Sr", "1a", 0.668, 0.6681, 0.6638], ["Sr", "1a", 0.7754, 0.1101, 0.6928], ["Sr", "1a", 0.7732, 0.7744, 0.8617], ["Sr", "1a", 0.8913, 0.554, 0.4701], ["Ca", "1a", 0.1123, 0.1105, 0.1928], ["Ca", "1a", 0.2172, 0.2167, 0.64], ["Ca", "1a", 0.5495, 0.5474, 0.9739], ["Ca", "1a", 0.8892, 0.8853, 0.304], ["Al", "1a", 0.1675, 0.6636, 0.1655], ["Al", "1a", 0.1661, 0.666, 0.6651], ["Al", "1a", 0.4945, 0.997, 0.0012], ["Al", "1a", 0.5018, 0.9984, 0.4974], ["Al", "1a", 0.8317, 0.3314, 0.8323], ["Al", "1a", 0.8392, 0.3328, 0.3296], ["O", "1a", 0.0005, 0.708, 0.7475], ["O", "1a", 0.0439, 0.6204, 0.5846], ["O", "1a", 0.0958, 0.1, 0.3404], ["O", "1a", 0.14, 0.4273, 0.1797], ["O", "1a", 0.1959, 0.9009, 0.6504], ["O", "1a", 0.2412, 0.2276, 0.4844], ["O", "1a", 0.288, 0.7074, 0.2467], ["O", "1a", 0.3274, 0.0408, 0.0839], ["O", "1a", 0.3327, 0.6223, 0.082], ["O", "1a", 0.3736, 0.9513, 0.9204], ["O", "1a", 0.4215, 0.4316, 0.6792], ["O", "1a", 0.4745, 0.7651, 0.511], ["O", "1a", 0.5265, 0.2308, 0.9857], ["O", "1a", 0.5711, 0.5607, 0.8207], ["O", "1a", 0.6172, 0.0394, 0.5808], ["O", "1a", 0.6695, 0.9595, 0.4143], ["O", "1a", 0.6768, 0.3704, 0.4129], ["O", "1a", 0.7187, 0.2872, 0.2488], ["O", "1a", 0.7505, 0.763, 0.0156], ["O", "1a", 0.8031, 0.0988, 0.8454], ["O", "1a", 0.8642, 0.5701, 0.3161], ["O", "1a", 0.9119, 0.8974, 0.1543], ["O", "1a", 0.9487, 0.3716, 0.9155], ["O", "1a", 0.9991, 0.2923, 0.7491], ["F", "1a", 0.1615, 0.6719, 0.4123], ["F", "1a", 0.1725, 0.6598, 0.9174], ["F", "1a", 0.4912, 0.0031, 0.7469], ["F", "1a", 0.5032, 0.9979, 0.2485], ["F", "1a", 0.8319, 0.3295, 0.082], ["F", "1a", 0.8427, 0.3284, 0.5831]], "relaxed_in": "r²SCAN", "starting_structure": "a calculated one from the Materials Project"}, "values": {"refractive_index_at_long_wavelengths": 1.75, "electronic_permittivity": 3.08, "refractive_index_at_589_nm": 1.78, "birefringence_at_long_wavelengths": 0.008, "birefringence_at_589_nm": 0.009, "abbe_number": 53, "onset_of_direct_absorption_at_1_per_μm_eV": 6.48, "onset_above_band_gap_eV": 0.46, "onset_of_direct_absorption_at_10_per_μm_eV": 7.18, "direct_absorption_at_589_nm_per_μm": 0, "efficiency_of_an_ideal_solar_cell_0.5_μm_thick_by_direct_absorption_percent": 0.0}, "ground_state": {"method": "r²SCAN", "program": "dft", "energy_above_hull_meV_per_atom": 11, "magnetic_order": "none"}, "notes_on_the_results": {"notes": ["Every transition is moved up by 0.89 eV, which makes the least direct gap 6.40 eV, as in HSE06. The band gap in HSE06 is 6.03 eV, and without phonons nothing is absorbed between the two. The calculated cell is nearly 3 copies of a smaller one, whose bands it folds together, so the least direct gap here may be an indirect gap of that smaller cell.", "The transition across r²SCAN's least direct gap, at Γ in this cell's folded zone, is weak: its Kane energy 2|p|²/m is 0.39 eV, as a mean over polarisations. The first transition at that point whose mean Kane energy is 1 eV or more lies 0.07 eV higher.", "Some polarisation reaches 1 per μm at 6.45 eV, and at 6.54 eV all of them do, a spread of 0.09 eV. The first polarisation lies at 45° from a and the last at 42° from b, 88° apart.", "Up to 13 eV, the mean ε₂, smoothed by 0.1 eV, has a peak of 4.8 at 9.4 eV."]}, "run_times": {"this_property": ["HSE06 single point with band energies (54 atoms, 9 k-points, bands at 8 k-points): 1.8 min on 32 vCPUs (Intel Xeon).", "r²SCAN single point with independent-particle optics (54 atoms, 30 k-points, 451 bands, k·p interpolation between the k-points): 5.5 min on 16 vCPUs (Intel Xeon).", "r²SCAN single point with independent-particle optics (54 atoms, 30 k-points, 1 k-point for the optics, 199 empty bands): 1.7 min on 16 vCPUs (Intel Xeon).", "Together these used 2.9 vCPU-hours."]}}